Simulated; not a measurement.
{"formula": "Cu8Ag", "space_group": "Immm", "property": "relaxed structure and formation energy", "method": {"name": "r²SCAN", "program": "dft", "known_error": "On alloys and other crystals with few anions or none in our tests, it missed measured formation enthalpies by 0.05 eV per atom and volumes by 1.5% on average. Its competing phases and elements may have used any of our builds. Put on one zero, their energies agreed within 0.13 meV per atom in nine of ten, but about one magnetic run in fifty ended in another state."}, "notes": ["A learned potential took the relaxation's first steps, and DFT finished it. No distortion of lower symmetry was looked for, except any that an order of spins or orbitals brings, so the crystal may be unstable against one.", "The hull is built from a list of measured and predicted phases of these elements, in the same method. Most of those were relaxed by a learned potential and then loosely by DFT, which in a few left the potential's cell as it was.", "In our tests the cohesive energies of 22 transition metals missed by 0.4 eV per atom on average, and a compound carries its elements' errors in proportion.", "The states at the Fermi level are averaged over about 0.1 eV.", "A label such as Cu1 counts that element's sites, in the structure's order.", "The formation energy is relative to fcc Cu and fcc Ag."], "structure": {"cell": {"a": 2.611, "b": 3.518, "c": 23.786}, "sites": [["Cu", "4i", 0, 0, 0.117], ["Cu", "4i", 0, 0, 0.2234], ["Cu", "4i", 0, 0, 0.3295], ["Cu", "4i", 0, 0, 0.4348], ["Ag", "2a", 0, 0, 0]], "relaxed_in": "r²SCAN", "before_relaxation": {"source": "a calculated one from the Open Quantum Materials Database", "space_group": "Immm", "cell": {"a": 2.644, "b": 3.554, "c": 23.953}, "sites": [["Cu", "4i", 0, 0, 0.1168], ["Cu", "4i", 0, 0, 0.2233], ["Cu", "4i", 0, 0, 0.3296], ["Cu", "4i", 0, 0, 0.4352], ["Ag", "2a", 0, 0, 0]]}}, "values": {"formation_energy_eV_per_atom": 0.045, "energy_above_hull_meV_per_atom": 45, "cohesive_energy_eV_per_atom": 3.74, "band_gap_eV": 0.0, "states_at_fermi_level_per_eV_per_atom": 0.28, "unenhanced_sommerfeld_coefficient_mJ_per_K2_per_mol_of_atoms": 0.67, "density_g_per_cm3": 9.37, "volume_Å3_per_atom": 12.14, "magnetic_order": "none", "dimensions_of_bonding": 3, "is_polar": false, "nearest_neighbours_Å": {"Cu–Cu": 2.51, "Ag–Ag": 2.61}, "neighbours": {"Cu1": "11 Cu (4 at 2.51, 5 at 2.53 and 2 at 2.61 Å) and 1 Ag at 2.78 Å [cuboctahedron]", "Cu2": "12 Cu (1 at 2.52, 9 at 2.53 and 2 at 2.61 Å) [cuboctahedron]", "Cu3": "12 Cu at 2.51 to 2.61 Å [cuboctahedron]", "Cu4": "8 Cu (5 at 2.51, 2 at 2.61 and 1 at 3.10 Å) and 4 Ag at 2.68 Å", "Ag": "2 Ag at 2.61 Å and 10 Cu (8 at 2.68 and 2 at 2.78 Å) [cuboctahedron]"}, "lowest_mixture_of_other_formulas": [{"formula": "Cu", "share_of_atoms": 0.889}, {"formula": "Ag", "share_of_atoms": 0.111}], "energy_above_that_mixture_meV_per_atom": 45}, "notes_on_the_results": {"notes": ["Another structure of this formula, one from OQMD in space group I4/mmm, lies 1 meV per atom above the crystal, which counts as a tie, and has nearly the same volume.", "No lower state came from starting with parallel spins."]}, "run_times": {"relaxation_and_ground_state": ["The learned potential PET-MAD, first guess at the structure, which DFT may not use (9 atoms): 9 s on 4 vCPUs (AMD EPYC).", "r²SCAN single point, 5 runs (9 atoms): from 6 s (320 k-points, light settings) to 14 s (960 k-points) on 4 vCPUs (AMD EPYC), summing to 49 s.", "r²SCAN relaxation (9 atoms, 384 k-points, 7 steps): 15 s on 16 vCPUs (Intel Xeon).", "r²SCAN single point with band energies (9 atoms, 480 k-points, bands at 420 k-points): 18 s on 16 vCPUs (Intel Xeon).", "Together these used 13 vCPU-minutes."]}}